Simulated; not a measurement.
{"formula": "Gd2IrO6", "space_group": "P2_12_12_1", "property": "relaxed structure and formation energy", "method": {"name": "r²SCAN", "program": "dft", "known_error": "On oxides and halides in our tests, it missed measured formation enthalpies by 0.07 eV per atom and volumes by 1% on average. Its competing phases and elements may have used any of our builds. Put on one zero, their energies agreed within 0.13 meV per atom in nine of ten, but about one magnetic run in fifty ended in another state."}, "notes": ["A learned potential took the relaxation's first steps, and DFT finished it. No distortion of lower symmetry was looked for, except any that an order of spins or orbitals brings, so the crystal may be unstable against one.", "The values with spin–orbit coupling rest on a further run, with no atom moved and the spins started along c. All the others leave it out.", "The hull is built from a list of measured and predicted phases of these elements, in the same method. Most of those were relaxed by a learned potential and then loosely by DFT, which in a few left the potential's cell as it was.", "In our tests the cohesive energies of 22 transition metals missed by 0.4 eV per atom on average, and a compound carries its elements' errors in proportion.", "A label such as Gd1 counts that element's sites, in the structure's order.", "The formation energy is relative to ferromagnetic hcp Gd, fcc Ir and O₂ molecules.", "Our list of phases has no other structure of this formula, so none was compared.", "Its gap is called direct or indirect in the zone of the magnetic cell, which is twice as large as the crystal's primitive cell and folds its bands.", "With spin–orbit coupling a gap in r²SCAN is usually too narrow, so it needn't be nearer the real one than the gap without.", "The magnetic orders were compared without spin–orbit coupling, which is strong on Ir, and can change which is lowest.", "r²SCAN can choose the wrong magnetic order, or give one to a crystal that really has none."], "caution": "Some of these results are doubtful; see the notes after them.", "structure": {"cell": {"a": 5.303, "b": 9.189, "c": 9.9}, "sites": [["Gd", "4a", 0.0232, 0.1022, 0.4652], ["Gd", "4a", 0.0379, 0.2183, 0.8689], ["Ir", "4a", 0.0447, 0.4962, 0.3534], ["O", "4a", 0.0703, 0.8477, 0.0232], ["O", "4a", 0.1597, 0.941, 0.2928], ["O", "4a", 0.1763, 0.6338, 0.8185], ["O", "4a", 0.1846, 0.6404, 0.2374], ["O", "4a", 0.2303, 0.1122, 0.0705], ["O", "4a", 0.2499, 0.589, 0.4956]], "relaxed_in": "r²SCAN", "before_relaxation": {"source": "a guess, made by putting other elements into another crystal's structure, and relaxing or resizing it with learned potentials", "space_group": "P2_12_12_1", "cell": {"a": 5.302, "b": 9.195, "c": 9.938}, "sites": [["Gd", "4a", 0.0211, 0.1005, 0.4671], ["Gd", "4a", 0.0408, 0.2189, 0.8703], ["Ir", "4a", 0.0425, 0.4963, 0.3516], ["O", "4a", 0.0725, 0.8459, 0.0251], ["O", "4a", 0.1623, 0.9435, 0.2963], ["O", "4a", 0.1761, 0.6324, 0.8167], ["O", "4a", 0.1825, 0.6429, 0.2365], ["O", "4a", 0.2361, 0.1122, 0.0711], ["O", "4a", 0.2463, 0.5905, 0.4961]]}}, "values": {"formation_energy_eV_per_atom": -2.455, "energy_above_hull_meV_per_atom": 0, "cohesive_energy_eV_per_atom": 6.03, "band_gap_eV": 1.02, "gap_is_direct": true, "least_direct_gap_eV": 1.02, "density_g_per_cm3": 8.3, "volume_Å3_per_atom": 13.4, "magnetic_order": "antiferromagnetic", "kind_of_order_is_decided_in_this_method": true, "net_moment_μB_per_formula_unit": 0.0, "formation_energy_with_spin_orbit_eV_per_atom": -2.464, "band_gap_with_spin_orbit_eV": 0.81, "dimensions_of_bonding": 3, "is_polar": false, "nearest_neighbours_Å": {"Ir–O": 1.88, "Gd–O": 2.28}, "neighbours": {"Gd1 and Gd2": "7 O at 2.28 to 2.58 Å [more O from 3.23 Å]", "Ir": "6 O at 1.88 to 1.97 Å [IrO₆ octahedron, angles 84 to 98°]", "O1, O2, O3 and O4": "1 Ir at 1.88 to 1.93 Å and 2 Gd at 2.28 to 2.41 Å", "O5 and O6": "1 Ir at 1.96 to 1.97 Å and 3 Gd at 2.31 to 2.58 Å"}, "shortest_distances_of_other_pairs_Å": {"Gd–Ir": 3.24, "Gd–Gd": 3.76}, "lowest_mixture_of_other_formulas": [{"formula": "Gd6IrO12", "space_group": "R-3", "share_of_atoms": 0.704, "formation_energy_eV_per_atom": -3.149, "structure_is_by_analogy": true}, {"formula": "IrO2", "space_group": "P4_2/mnm", "share_of_atoms": 0.222, "formation_energy_eV_per_atom": -0.949, "structure_is_from": "the Materials Project"}, {"formula": "O2", "space_group": "C2/m", "share_of_atoms": 0.074, "formation_energy_eV_per_atom": -0.028, "structure_is_from": "the Materials Project"}], "energy_above_that_mixture_meV_per_atom": -26}, "notes_on_the_results": {"notes": ["Through its 7 O, Gd1 shares edges with 2 Gd and 3 Ir, and corners with 5 Gd and 1 Ir. Through its 7 O, Gd2 shares edges with 4 Gd and 2 Ir, and corners with 3 Gd and 3 Ir. Through its 6 O, Ir shares edges with 5 Gd, and corners with 4 Gd.", "The relaxed crystal is itself among the listed phases, one built by analogy with a form of Gd₂WO₆.", "Its band edges weren't searched for again with spin–orbit coupling, so its gap with that may be too wide.", "Without a U, the gap in r²SCAN of a compound with moments on an open d shell can be several times too narrow."]}, "run_times": {"relaxation_and_ground_state": ["The learned potential PET-OMat, first guess at the structure, which DFT may not use (36 atoms): 7 s on 4 vCPUs (Intel Xeon).", "r²SCAN single point, 83 runs (spin-polarised): from 20 s (36 atoms, 48 k-points, light settings) to 2.2 min (72 atoms, 48 k-points) on 16 vCPUs (AMD EPYC), summing to 61 min.", "r²SCAN relaxation, 2 runs (spin-polarised, 5 steps): 70 s (36 atoms, 54 k-points) and 76 s (72 atoms, 3×3×3 k-mesh) on 16 vCPUs (AMD EPYC).", "r²SCAN single point with band energies, 3 runs (72 atoms, spin-polarised): from 64 s (8 k-points, bands at 13 k-points) to 6.8 min (48 k-points, bands at 57 k-points) on 16 vCPUs (AMD EPYC), summing to 14 min.", "r²SCAN+SOC single point with band energies (72 atoms, 8 k-points, bands at 13 k-points): 47 min on 16 vCPUs (AMD EPYC).", "Together these used 33 vCPU-hours."]}}